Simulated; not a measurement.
{"material": "V₂H on InP(001)", "family": "metallic compounds on III–V and II–VI semiconductors", "design": {"semiconductor": "InP", "face": "(001)", "contact": "V2H"}, "name": "V₂H on InP(001)", "semiconductor": "InP", "semiconductor_face": "(001)", "contact": "V2H", "contact_structure": "relaxed from COD 2300580", "contact_space_group": "C2/m", "spin": "none, so any magnetic order is left out", "terminating_element": null, "segregated_element": null, "method": "Periodic cells of alternating semiconductor and contact, each with two interfaces and its own orientation of the contact, which takes the strain. The learned potential PET-MAD chose each cell's endings and arrangement. Our DFT code then relaxed all but the semiconductor's middle in r²SCAN (PAW, 480 eV). A barrier joins r²SCAN's Fermi level to the bulk's HSE06 band edges through the electrostatic potential in that middle, with spin–orbit coupling in the valence edge. It and the interface energy are means of the cell's two interfaces. The interface energy is against the bulk semiconductor and the strained contact, whose strain energy is the learned potential's, at the chemical potentials given, which are in the middle of any range that is left free, and against the pure element for any added atoms. That with no reservoir has each cell at the potentials that favour it least, of those that the two crystals allow. A relaxation has settled once its forces are under 0.12 eV/Å and the next step promises under 0.03 eV, or once they are under 0.35 eV/Å and two steps have gained under 0.03 eV.", "check_against_measurements": {"summary": "This method failed its comparison with measurements on such contacts. Against 47 published barriers of cleanly laid contacts on III–V crystals, nearly all pure metals and two on an antimony-covered face, it was 0.30 eV off (root mean square), and 0.19 eV too low on average. The difference between two contacts on one crystal was 0.22 eV off, which is worse than the 0.17 eV of predicting none, though the difference between two semiconductors under one metal did beat that. These compounds, the ordered alloys and interface energies are unchecked. So these values are this method's, and aren't known to be a real contact's.", "properties": {}}, "notes": ["every interface is clean and at 0 K; the search lets the outer 3 to 4 Å of each crystal mix, which for a reactive metal can take up most or all of the contact, as that may be only 11 Å thick", "the search is short and can miss the lowest arrangement, and the barriers have no image lowering or band bending", "the k-mesh is shifted to leave out the zone's centre, so states at a band's very edge aren't sampled; a negative barrier means that the Fermi level lies in the band, and its size is rough", "VASP supplied the band edges' small steps from the k-mesh to the true extrema, and the spin–orbit shift"], "caution": "Some of these results are doubtful; see the notes after them.", "electron_barrier_eV": 0.52, "hole_barrier_eV": 0.82, "hse06_band_gap_eV": 1.34, "interface_energy_J_per_m2": 0.47, "interface_energy_with_no_reservoir_J_per_m2": 0.85, "values_are": "means over the cells", "cells_without_a_result": 0, "barrier_standard_error_eV": 0.15, "barrier_standard_error_is": "from the difference between a cell's two interfaces", "chemical_potentials_against_the_elements_eV": {"In": -0.38, "P": -0.38, "V": -0.13, "H": -0.27}, "cells": [{"contact_face": "(100)", "contact_strains_percent": [0.7, -0.0], "area_angstrom2": 52.3, "formula": "H19In24P28V45", "electron_barrier_eV": 0.41, "hole_barrier_eV": 0.92, "interface_energy_J_per_m2": 0.34, "rough_electron_barriers_at_the_semiconductors_upper_and_lower_faces_from_the_field_in_its_middle_eV": [0.7, 0.13], "k_mesh": [6, 4, 1], "largest_force_eV_per_angstrom": 0.08, "relaxation_settled": true, "thickest_mixed_layer_angstrom": 1.7, "contact_atoms": 64, "contact_atoms_over_3.6_angstrom_from_the_semiconductors": 27, "structure_from_the_learned_potential": {"lattice_angstrom": [[4.174, 4.174, 0.0], [-8.349, 4.174, 0.0], [-2.935, 3.286, 36.681]], "species": ["V", "V", "V", "V", "V", "V", "V", "V", "H", "H", "H", "H", "P", "P", "V", "V", "V", "V", "V", "V", "P", "V", "P", "In", "In", "In", "P", "P", "P", "In", "In", "In", "P", "P", "P", "In", "In", "In", "P", "P", "P", "In", "In", "In", "P", "P", "P", "In", "In", "In", "P", "P", "P", "In", "In", "In", "P", "P", "P", "In", "In", "In", "P", "P", "P", "In", "In", "In", "P", "H", "H", "V", "V", "V", "V", "V", "V", "P", "P", "H", "V", "V", "V", "V", "V", "V", "V", "V", "H", "H", "H", "H", "V", "V", "V", "V", "V", "V", "V", "V", "H", "H", "H", "H", "V", "V", "V", "V", "V", "V", "V", "V", "H", "H", "H", "H"], "cartesian_positions_angstrom": [[-4.075, 4.246, -15.16], [-2.062, 6.401, -15.165], [-0.853, 1.094, -15.083], [1.17, 3.194, -15.084], [0.602, 5.678, -15.122], [-4.52, 6.869, -15.094], [-6.441, 4.825, -14.966], [-1.348, 3.656, -14.759], [-3.002, 3.033, -14.317], [-4.918, 5.408, -14.049], [-2.129, 5.138, -13.916], [-1.203, 0.925, -13.337], [-3.192, 7.752, -13.216], [0.304, 4.254, -13.015], [-2.527, 2.055, -12.937], [2.616, 3.305, -12.862], [0.253, 1.854, -12.793], [-3.567, 5.377, -12.795], [-1.103, 6.255, -12.861], [-5.792, 4.635, -11.641], [-3.847, 3.385, -11.506], [-1.545, 3.772, -11.501], [-4.66, 6.518, -11.007], [-1.585, 1.102, -10.579], [1.074, 2.386, -10.237], [-2.187, 6.231, -10.258], [-1.99, 4.014, -9.025], [-6.261, 4.26, -9.043], [1.99, 4.036, -8.537], [-4.143, 4.183, -7.576], [4.266, 4.105, -7.355], [-0.163, 4.264, -7.246], [-4.141, 6.183, -5.932], [-0.008, 2.07, -5.911], [-4.192, 2.206, -5.898], [-2.087, 2.087, -4.428], [-2.087, 6.262, -4.428], [-6.262, 6.262, -4.428], [-2.087, 4.174, -2.952], [-6.262, 4.174, -2.952], [2.087, 4.174, -2.952], [4.174, 4.174, -1.476], [0.0, 4.174, -1.476], [-4.174, 4.174, -1.476], [0.0, 2.087, 0.0], [-4.174, 2.087, 0.0], [-4.174, 6.262, 0.0], [-2.087, 6.262, 1.476], [2.087, 2.087, 1.476], [-2.087, 2.087, 1.476], [-6.262, 4.174, 2.952], [2.087, 4.174, 2.952], [-2.087, 4.174, 2.952], [0.0, 4.174, 4.428], [-4.174, 4.174, 4.428], [0.0, 0.0, 4.428], [-4.165, 2.094, 5.904], [-4.237, 6.255, 5.9], [0.053, 2.084, 5.904], [2.085, 2.084, 7.494], [-2.034, 2.105, 7.343], [-2.138, 6.243, 7.319], [-2.001, 4.19, 8.832], [-6.254, 4.073, 8.869], [2.068, 4.264, 8.897], [-4.056, 3.742, 10.3], [0.008, 0.017, 10.372], [0.012, 4.794, 10.389], [-5.022, 6.004, 11.227], [0.358, 1.915, 11.683], [-2.018, 2.815, 11.967], [-3.581, 2.211, 12.781], [-6.669, 5.507, 12.823], [-0.963, 1.712, 12.905], [-1.468, 4.305, 12.964], [-4.064, 4.769, 13.003], [-4.516, 7.385, 13.018], [-1.893, 6.912, 13.156], [1.32, 3.934, 13.202], [0.235, 0.627, 13.535], [0.112, 2.796, 14.971], [-5.078, 3.818, 15.043], [-2.996, 5.917, 15.037], [-0.306, 5.329, 14.965], [2.286, 4.924, 15.103], [-2.407, 3.275, 15.029], [-5.558, 6.382, 15.011], [-7.586, 4.269, 15.12], [-3.875, 3.309, 16.161], [0.776, 2.121, 16.437], [-2.442, 4.76, 16.179], [2.7, 3.591, 16.14], [-1.908, 6.876, 17.177], [-0.846, 1.679, 17.208], [-3.937, 4.8, 17.224], [1.262, 3.757, 17.202], [-6.461, 5.2, 17.262], [-1.206, 4.215, 17.28], [-4.373, 7.336, 17.277], [-3.36, 2.064, 17.255], [-3.478, 3.536, 18.344], [1.836, 2.56, 18.358], [-0.744, 6.133, 18.238], [0.346, 0.943, 18.269], [-4.969, 3.562, 19.388], [0.286, 2.528, 19.391], [-2.844, 5.697, 19.406], [2.347, 4.668, 19.371], [-5.293, 6.1, 19.457], [-0.156, 5.047, 19.464], [-7.507, 3.977, 19.51], [-2.193, 3.039, 19.425], [-2.237, 4.596, 20.645], [3.366, 3.611, 20.475], [-3.674, 3.006, 20.424], [1.566, 1.91, 20.434]]}, "structure_relaxed_in_r2scan": {"lattice_angstrom": [[4.174, 4.174, 0.0], [-8.349, 4.174, 0.0], [-2.849, 3.314, 36.681]], "species": ["V", "V", "V", "V", "V", "V", "V", "V", "H", "H", "H", "H", "P", "P", "V", "V", "V", "V", "V", "V", "P", "V", "P", "In", "In", "In", "P", "P", "P", "In", "In", "In", "P", "P", "P", "In", "In", "In", "P", "P", "P", "In", "In", "In", "P", "P", "P", "In", "In", "In", "P", "P", "P", "In", "In", "In", "P", "P", "P", "In", "In", "In", "P", "P", "P", "In", "In", "In", "P", "H", "H", "V", "V", "V", "V", "V", "V", "P", "P", "H", "V", "V", "V", "V", "V", "V", "V", "V", "H", "H", "H", "H", "V", "V", "V", "V", "V", "V", "V", "V", "H", "H", "H", "H", "V", "V", "V", "V", "V", "V", "V", "V", "H", "H", "H", "H"], "cartesian_positions_angstrom": [[-4.079, 4.252, -15.146], [-2.04, 6.415, -15.145], [-0.89, 1.123, -15.122], [1.177, 3.196, -15.108], [0.624, 5.68, -15.082], [-4.522, 6.868, -15.112], [-6.482, 4.83, -14.986], [-1.373, 3.677, -14.786], [-3.0, 3.041, -14.32], [-4.973, 5.412, -14.075], [-2.125, 5.115, -13.901], [-1.207, 0.943, -13.343], [-3.178, 7.734, -13.237], [0.315, 4.225, -13.028], [-2.521, 2.089, -12.905], [2.63, 3.32, -12.912], [0.22, 1.85, -12.803], [-3.623, 5.39, -12.852], [-1.064, 6.208, -12.838], [-5.812, 4.597, -11.611], [-3.848, 3.42, -11.497], [-1.522, 3.777, -11.538], [-4.684, 6.527, -11.027], [-1.508, 1.121, -10.592], [1.107, 2.364, -10.2], [-2.217, 6.2, -10.242], [-1.989, 3.977, -9.003], [-6.242, 4.228, -9.019], [1.981, 4.08, -8.564], [-4.126, 4.184, -7.558], [4.251, 4.106, -7.365], [-0.16, 4.276, -7.246], [-4.143, 6.192, -5.93], [-0.006, 2.073, -5.919], [-4.193, 2.205, -5.889], [-2.087, 2.087, -4.428], [-2.087, 6.262, -4.428], [-6.262, 6.262, -4.428], [-2.087, 4.174, -2.952], [-6.262, 4.174, -2.952], [2.087, 4.174, -2.952], [4.174, 4.174, -1.476], [0.0, 4.174, -1.476], [-4.174, 4.174, -1.476], [0.0, 2.087, 0.0], [-4.174, 2.087, 0.0], [-4.174, 6.262, 0.0], [-2.087, 6.262, 1.476], [2.087, 2.087, 1.476], [-2.087, 2.087, 1.476], [-6.262, 4.174, 2.952], [2.087, 4.174, 2.952], [-2.087, 4.174, 2.952], [0.0, 4.174, 4.428], [-4.174, 4.174, 4.428], [0.0, 0.0, 4.428], [-4.147, 2.092, 5.904], [-4.221, 6.256, 5.896], [0.054, 2.086, 5.905], [2.096, 2.094, 7.481], [-2.023, 2.096, 7.37], [-2.119, 6.222, 7.315], [-1.962, 4.19, 8.856], [-6.213, 4.072, 8.834], [2.114, 4.246, 8.932], [-4.037, 3.748, 10.299], [0.1, 0.013, 10.386], [0.054, 4.784, 10.422], [-5.084, 5.998, 11.241], [0.34, 1.926, 11.654], [-2.037, 2.861, 11.956], [-3.604, 2.232, 12.773], [-6.756, 5.457, 12.838], [-1.0, 1.749, 12.877], [-1.501, 4.352, 13.012], [-4.2, 4.732, 13.001], [-4.568, 7.401, 13.036], [-1.881, 6.962, 13.154], [1.26, 3.94, 13.195], [0.13, 0.648, 13.581], [0.065, 2.802, 14.968], [-5.092, 3.825, 15.06], [-3.036, 5.939, 15.022], [-0.362, 5.338, 14.95], [2.256, 4.935, 15.073], [-2.441, 3.27, 15.01], [-5.572, 6.393, 15.042], [-7.618, 4.298, 15.14], [-3.871, 3.321, 16.16], [0.789, 2.083, 16.377], [-2.406, 4.779, 16.13], [2.722, 3.632, 16.139], [-1.924, 6.904, 17.164], [-0.869, 1.684, 17.18], [-3.927, 4.826, 17.202], [1.254, 3.752, 17.19], [-6.465, 5.207, 17.28], [-1.23, 4.214, 17.278], [-4.374, 7.357, 17.284], [-3.37, 2.061, 17.24], [-3.438, 3.552, 18.31], [1.867, 2.57, 18.343], [-0.824, 6.041, 18.215], [0.23, 0.788, 18.224], [-4.943, 3.59, 19.352], [0.296, 2.558, 19.373], [-2.799, 5.712, 19.389], [2.377, 4.674, 19.345], [-5.29, 6.118, 19.472], [-0.112, 5.06, 19.462], [-7.459, 4.0, 19.537], [-2.177, 3.042, 19.419], [-2.175, 4.571, 20.573], [3.367, 3.584, 20.44], [-3.695, 3.01, 20.422], [1.513, 1.866, 20.441]]}}, {"contact_face": "(001)", "contact_strains_percent": [0.7, 0.1], "area_angstrom2": 52.3, "formula": "H24In25P28V59", "electron_barrier_eV": 0.63, "hole_barrier_eV": 0.71, "interface_energy_J_per_m2": 0.59, "rough_electron_barriers_at_the_semiconductors_upper_and_lower_faces_from_the_field_in_its_middle_eV": [0.72, 0.54], "k_mesh": [6, 4, 1], "largest_force_eV_per_angstrom": 0.118, "relaxation_settled": true, "thickest_mixed_layer_angstrom": 0.6, "contact_atoms": 83, "contact_atoms_over_3.6_angstrom_from_the_semiconductors": 56, "structure_from_the_learned_potential": {"lattice_angstrom": [[4.174, 4.174, 0.0], [-8.349, 4.174, 0.0], [-5.228, 0.733, 41.514]], "species": ["H", "H", "H", "H", "H", "H", "H", "H", "V", "V", "V", "V", "V", "V", "V", "V", "P", "P", "V", "V", "V", "V", "V", "V", "P", "P", "In", "In", "In", "In", "P", "P", "P", "In", "In", "In", "P", "P", "P", "In", "In", "In", "P", "P", "P", "In", "In", "In", "P", "P", "P", "In", "In", "In", "P", "P", "P", "In", "In", "In", "P", "P", "P", "In", "In", "In", "P", "P", "P", "In", "In", "In", "V", "V", "V", "V", "P", "P", "V", "P", "V", "V", "V", "V", "V", "V", "V", "V", "H", "V", "V", "V", "V", "V", "V", "V", "V", "H", "H", "H", "H", "H", "H", "H", "V", "V", "V", "V", "V", "V", "V", "V", "H", "H", "H", "H", "H", "H", "H", "H", "V", "V", "V", "V", "V", "V", "V", "V", "V", "V", "V", "V", "V", "V", "V", "V"], "cartesian_positions_angstrom": [[-2.458, 5.138, -18.232], [-5.071, 5.644, -18.243], [-7.167, 3.593, -18.224], [-1.978, 2.531, -18.2], [2.734, 4.099, -18.221], [0.129, 4.624, -18.194], [0.652, 2.001, -18.226], [-4.537, 3.053, -18.197], [-2.937, 5.565, -15.565], [-7.638, 4.036, -15.492], [2.262, 4.523, -15.425], [-2.386, 2.914, -15.411], [-5.576, 6.098, -15.383], [0.217, 2.446, -15.393], [-0.326, 5.058, -15.349], [-5.053, 3.509, -15.223], [-3.317, 4.317, -13.673], [-4.633, 7.449, -13.602], [-2.278, 6.431, -13.393], [-1.004, 1.392, -13.322], [1.307, 3.505, -13.315], [-6.929, 4.968, -13.291], [-1.127, 3.871, -13.289], [-3.546, 1.941, -13.156], [-5.07, 3.856, -12.539], [0.275, 2.286, -11.621], [-3.543, 6.915, -10.951], [-0.929, 5.435, -10.922], [-2.234, 1.966, -10.563], [-6.088, 6.294, -9.96], [-2.02, 4.072, -8.991], [-6.332, 4.009, -8.924], [2.083, 4.314, -8.712], [-4.17, 4.153, -7.494], [4.209, 4.194, -7.316], [-0.049, 4.171, -7.355], [-4.173, 6.213, -5.934], [0.008, 2.104, -5.866], [-4.179, 2.112, -5.92], [-2.087, 2.087, -4.428], [-2.087, 6.262, -4.428], [-6.262, 6.262, -4.428], [-2.087, 4.174, -2.952], [-6.262, 4.174, -2.952], [2.087, 4.174, -2.952], [4.174, 4.174, -1.476], [0.0, 4.174, -1.476], [-4.174, 4.174, -1.476], [0.0, 2.087, 0.0], [-4.174, 2.087, 0.0], [-4.174, 6.262, 0.0], [-2.087, 6.262, 1.476], [2.087, 2.087, 1.476], [-2.087, 2.087, 1.476], [-6.262, 4.174, 2.952], [2.087, 4.174, 2.952], [-2.087, 4.174, 2.952], [0.0, 4.174, 4.428], [-4.174, 4.174, 4.428], [0.0, 0.0, 4.428], [-4.18, 2.082, 5.91], [-4.182, 6.258, 5.882], [0.019, 2.096, 5.915], [2.12, 2.129, 7.407], [-2.08, 2.079, 7.378], [-2.12, 6.222, 7.37], [-6.3, 4.155, 8.797], [-2.119, 4.145, 8.905], [2.066, 4.217, 8.923], [-4.259, 3.715, 10.312], [0.002, 0.54, 10.34], [-0.066, 4.224, 10.484], [0.654, 1.812, 12.766], [-4.496, 2.501, 12.8], [-3.041, 7.616, 12.759], [-4.96, 5.023, 12.803], [2.894, 3.129, 12.876], [-2.554, 5.334, 12.997], [0.805, 4.355, 13.104], [-1.97, 2.16, 13.2], [-3.418, 3.778, 14.71], [-0.553, 0.598, 14.68], [-0.764, 3.299, 14.884], [-4.029, 6.362, 14.795], [-6.117, 4.245, 14.82], [-1.341, 5.919, 14.913], [1.674, 2.61, 14.922], [1.156, 5.38, 15.135], [-2.182, 3.519, 15.927], [-5.068, 5.331, 16.918], [-3.02, 7.44, 16.906], [2.743, 3.742, 16.949], [0.111, 4.273, 17.126], [-2.394, 4.867, 17.017], [0.633, 1.654, 16.988], [-1.911, 2.237, 17.083], [-4.557, 2.78, 17.022], [-6.531, 4.711, 17.633], [-3.901, 4.264, 17.645], [-4.46, 6.795, 17.648], [-0.836, 1.021, 17.676], [1.296, 3.106, 17.683], [-1.88, 6.389, 17.714], [0.753, 5.798, 17.699], [1.691, 2.759, 19.337], [-0.401, 0.68, 19.32], [1.147, 5.384, 19.342], [-1.478, 5.903, 19.325], [-4.065, 6.429, 19.305], [-0.952, 3.309, 19.246], [-3.544, 3.841, 19.297], [-6.158, 4.35, 19.305], [0.744, 3.748, 20.503], [-1.373, 1.635, 20.496], [-3.981, 2.218, 20.477], [-2.42, 6.909, 20.483], [-5.029, 7.399, 20.491], [-1.899, 4.278, 20.469], [-4.517, 4.789, 20.491], [-7.136, 5.325, 20.456], [-5.483, 5.758, 21.668], [-3.401, 7.845, 21.663], [2.348, 4.189, 21.678], [-0.268, 4.712, 21.643], [-2.883, 5.235, 21.647], [0.254, 2.107, 21.642], [-2.353, 2.629, 21.638], [-4.971, 3.156, 21.65], [1.266, 3.191, 23.985], [-0.821, 1.091, 24.014], [0.741, 5.802, 24.008], [-1.884, 6.306, 23.998], [-4.498, 6.827, 24.044], [-1.356, 3.695, 23.976], [-3.969, 4.217, 24.002], [-6.569, 4.729, 24.02]]}, "structure_relaxed_in_r2scan": {"lattice_angstrom": [[4.174, 4.174, 0.0], [-8.349, 4.174, 0.0], [-5.171, 0.663, 41.475]], "species": ["H", "H", "H", "H", "H", "H", "H", "H", "V", "V", "V", "V", "V", "V", "V", "V", "P", "P", "V", "V", "V", "V", "V", "V", "P", "P", "In", "In", "In", "In", "P", "P", "P", "In", "In", "In", "P", "P", "P", "In", "In", "In", "P", "P", "P", "In", "In", "In", "P", "P", "P", "In", "In", "In", "P", "P", "P", "In", "In", "In", "P", "P", "P", "In", "In", "In", "P", "P", "P", "In", "In", "In", "V", "V", "V", "V", "P", "P", "V", "P", "V", "V", "V", "V", "V", "V", "V", "V", "H", "V", "V", "V", "V", "V", "V", "V", "V", "H", "H", "H", "H", "H", "H", "H", "V", "V", "V", "V", "V", "V", "V", "V", "H", "H", "H", "H", "H", "H", "H", "H", "V", "V", "V", "V", "V", "V", "V", "V", "V", "V", "V", "V", "V", "V", "V", "V"], "cartesian_positions_angstrom": [[-2.418, 5.123, -18.26], [-5.007, 5.617, -18.255], [-7.127, 3.575, -18.232], [-1.921, 2.486, -18.248], [2.791, 4.051, -18.241], [0.199, 4.572, -18.235], [0.699, 1.957, -18.248], [-4.484, 3.015, -18.252], [-2.845, 5.539, -15.583], [-7.576, 4.04, -15.463], [2.294, 4.499, -15.418], [-2.338, 2.872, -15.446], [-5.525, 6.078, -15.341], [0.247, 2.434, -15.408], [-0.283, 5.03, -15.386], [-5.016, 3.46, -15.261], [-3.277, 4.27, -13.718], [-4.622, 7.493, -13.587], [-2.274, 6.437, -13.409], [-1.027, 1.429, -13.33], [1.337, 3.514, -13.302], [-6.914, 4.921, -13.288], [-1.062, 3.877, -13.325], [-3.578, 1.899, -13.13], [-5.033, 3.835, -12.52], [0.313, 2.252, -11.631], [-3.546, 6.841, -10.901], [-0.967, 5.435, -10.92], [-2.23, 1.961, -10.578], [-6.088, 6.339, -9.908], [-2.043, 4.089, -9.003], [-6.34, 4.032, -8.928], [2.065, 4.36, -8.685], [-4.191, 4.165, -7.487], [4.211, 4.212, -7.311], [-0.076, 4.19, -7.346], [-4.178, 6.229, -5.933], [0.006, 2.12, -5.867], [-4.187, 2.129, -5.916], [-2.087, 2.087, -4.428], [-2.087, 6.262, -4.428], [-6.262, 6.262, -4.428], [-2.087, 4.174, -2.952], [-6.262, 4.174, -2.952], [2.087, 4.174, -2.952], [4.174, 4.174, -1.476], [0.0, 4.174, -1.476], [-4.174, 4.174, -1.476], [0.0, 2.087, 0.0], [-4.174, 2.087, 0.0], [-4.174, 6.262, 0.0], [-2.087, 6.262, 1.476], [2.087, 2.087, 1.476], [-2.087, 2.087, 1.476], [-6.262, 4.174, 2.952], [2.087, 4.174, 2.952], [-2.087, 4.174, 2.952], [0.0, 4.174, 4.428], [-4.174, 4.174, 4.428], [0.0, 0.0, 4.428], [-4.174, 2.079, 5.904], [-4.178, 6.258, 5.884], [0.002, 2.098, 5.91], [2.108, 2.14, 7.379], [-2.091, 2.072, 7.393], [-2.104, 6.209, 7.361], [-6.307, 4.162, 8.749], [-2.101, 4.143, 8.918], [2.068, 4.203, 8.933], [-4.276, 3.933, 10.289], [0.027, 0.441, 10.333], [-0.05, 4.087, 10.51], [0.643, 1.862, 12.756], [-4.5, 2.604, 12.824], [-3.022, 7.715, 12.775], [-5.003, 5.069, 12.774], [2.879, 3.192, 12.893], [-2.568, 5.409, 13.068], [0.742, 4.359, 13.146], [-2.048, 2.211, 13.239], [-3.466, 3.82, 14.73], [-0.537, 0.628, 14.735], [-0.792, 3.286, 14.912], [-4.059, 6.428, 14.836], [-6.131, 4.296, 14.83], [-1.364, 5.958, 14.972], [1.674, 2.666, 14.929], [1.135, 5.382, 15.186], [-2.204, 3.581, 15.925], [-5.106, 5.374, 16.943], [-3.044, 7.47, 16.955], [2.714, 3.789, 16.989], [0.077, 4.31, 17.137], [-2.455, 4.895, 17.051], [0.616, 1.7, 17.005], [-1.946, 2.273, 17.09], [-4.588, 2.802, 17.056], [-6.578, 4.762, 17.674], [-3.977, 4.312, 17.713], [-4.513, 6.849, 17.705], [-0.861, 1.086, 17.708], [1.248, 3.164, 17.72], [-1.921, 6.425, 17.763], [0.72, 5.842, 17.733], [1.691, 2.741, 19.334], [-0.397, 0.666, 19.314], [1.158, 5.377, 19.346], [-1.459, 5.891, 19.337], [-4.055, 6.416, 19.323], [-0.952, 3.305, 19.256], [-3.529, 3.816, 19.313], [-6.15, 4.332, 19.308], [0.74, 3.704, 20.497], [-1.341, 1.643, 20.473], [-3.971, 2.197, 20.459], [-2.382, 6.889, 20.477], [-5.033, 7.371, 20.467], [-1.852, 4.246, 20.499], [-4.526, 4.733, 20.482], [-7.106, 5.283, 20.468], [-5.452, 5.713, 21.644], [-3.372, 7.802, 21.626], [2.369, 4.156, 21.634], [-0.237, 4.675, 21.63], [-2.85, 5.199, 21.634], [0.279, 2.072, 21.613], [-2.317, 2.589, 21.628], [-4.939, 3.114, 21.631], [1.356, 3.115, 23.941], [-0.719, 0.995, 23.962], [0.842, 5.72, 23.972], [-1.799, 6.214, 23.954], [-4.402, 6.729, 23.979], [-1.255, 3.604, 23.956], [-3.868, 4.109, 23.963], [-6.48, 4.641, 23.934]]}}], "notes_on_the_results": {"notes": ["in cells 1 and 2 the two interfaces together are rich in the semiconductor's anions, as the search could choose among a face's endings and add atoms; a real contact with fewer to draw on could have another barrier", "in 1 of its 2 cells the two crystals have mixed, so the interface isn't abrupt: the barrier there is that of the mixed layer found, and not of the contact's own crystal and face, and the interface energy includes the heat of that reaction, as far as this thin cell and short search let it go", "the search could add or remove atoms at the chemical potentials given, as if from a reservoir, and the interface energy includes what that gained; had the two crystals been their only source, with pure elements left over, the same cells would give 0.85 J/m², or less if those elements reacted in turn"]}, "run_times": ["structure search with the learned potential PET-MAD, 3 runs (116 to 160 atoms): 456 to 943 s each on 16 vCPUs (AMD EPYC, Intel Xeon).", "r²SCAN relaxation in our DFT code, 2 runs (116 to 136 atoms): 162 to 222 s each on 16 vCPUs (AMD EPYC, Intel Xeon).", "r²SCAN single point in our DFT code (116 atoms): 543 s on 16 vCPUs (AMD EPYC).", "r²SCAN single point in our DFT code (136 atoms): 639 s on 16 vCPUs (Intel Xeon)."]}